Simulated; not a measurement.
{"formula": "AgMg2F5", "space_group": "Cmcm", "property": "phonon spectrum", "method": {"name": "harmonic phonons by finite displacements in r²SCAN", "program": "The DFT code for the forces and phonopy 4.13 for the interpolation, with our own scripts for the force constants and sums", "known_error": "In our tests of r²SCAN on insulators without moments, the highest optical frequency at Γ, without any longitudinal shift, was typically 1.3% from the measured one (91 crystals) and the entropy at 298 K 1.2% (62), with nine in ten within about 6 and 4%, but one soft polar mode was 30% too low."}, "notes": ["The force constants are from frozen waves at 6 distinct wavevectors, on a superlattice that is at least 7 Å across.", "The LO–TO splitting is from Born charges and ε∞ found by perturbation theory with r²SCAN.", "The optical frequencies at Γ are without the shift of the longitudinal modes.", "On a superlattice under 10 Å across the displacements may be off by 5% or more, since it has few of the long waves on which they rest.", "The sums over the modes are given whether or not the crystal survives to each temperature, and leave out anharmonicity and thermal expansion.", "An instability between the calculated wavevectors could be missed, as could a weak one to a uniform strain.", "The Debye temperature is that of a Debye spectrum with the same mean frequency, and can lie far from the usual one, which rests on the sound waves.", "The dispersion's lines are in the reciprocal axes of the conventional cell, and run from Γ up to the wave that doubles the primitive cell. A point with * is interpolated, which is least sure for the lowest branches, and can make a real mode imaginary. At ζ = 0 the longitudinal modes have their shift for that direction. On a superlattice under 10 Å across, a low mode with * can be off by half or more, as one was in our test of HfVGe.", "Wavevectors q are in the reciprocal axes of the conventional cell. After ≡ comes the shortest equivalent one.", "The remaining notes are on the crystal's structure and ground state.", "r²SCAN puts Cu's and Ag's filled d levels too high, so such a compound's gap is typically 1 to 2 eV too narrow, and can close."], "values": {"has_imaginary_modes": false, "highest_frequency_cm-1": 579, "optical_frequencies_at_gamma_cm-1": [62, 64, 70, 90, 92, 92, 109, 116, 145, 152, 153, 172, 183, 186, 226, 232, 232, 238, 242, 246, 258, 267, 278, 281, 286, 288, 292, 327, 339, 346, 359, 379, 384, 398, 399, 404, 445, 448, 448, 468, 471, 504, 505, 506, 535], "highest_longitudinal_frequency_at_gamma_cm-1": 579, "frequencies_at_zone_boundary_cm-1": {"q = (0, 0, 1/2)": [38, 38, 44, 44, 78, 78, 89, 89, 91, 91, 134, 134, 162, 162, 170, 170, 195, 195, 234, 234, 256, 256, 261, 261, 271, 271, 274, 274, 288, 288, 326, 326, 361, 361, 384, 384, 402, 402, 448, 448, 456, 456, 462, 462, 504, 504, 564, 564], "q = (1/2, 1/2, 1/2)": [44, 44, 55, 55, 102, 102, 116, 116, 149, 149, 173, 173, 197, 197, 206, 206, 235, 235, 241, 241, 251, 251, 257, 257, 277, 277, 305, 305, 321, 321, 341, 341, 380, 380, 401, 401, 407, 407, 435, 435, 439, 439, 467, 467, 488, 488, 504, 504], "q = (1/2, 1/2, 0)": [46, 49, 52, 60, 104, 107, 114, 129, 136, 149, 156, 158, 198, 201, 210, 215, 219, 234, 242, 244, 246, 253, 261, 284, 285, 289, 296, 302, 303, 318, 331, 350, 378, 383, 391, 396, 414, 416, 427, 429, 452, 453, 459, 462, 487, 497, 499, 500], "q = (1, 0, 1/2) ≡ (0, 1, 1/2)": [54, 54, 65, 65, 79, 79, 100, 100, 106, 106, 158, 158, 168, 168, 175, 175, 190, 190, 202, 202, 224, 224, 241, 241, 247, 247, 294, 294, 310, 310, 328, 328, 358, 358, 411, 411, 427, 427, 447, 447, 449, 449, 463, 463, 505, 505, 529, 529], "q = (1, 0, 0) ≡ (0, 1, 0)": [56, 60, 60, 62, 69, 81, 91, 92, 121, 125, 146, 153, 153, 165, 173, 189, 189, 194, 195, 200, 204, 238, 243, 244, 251, 281, 288, 300, 303, 313, 326, 331, 335, 350, 393, 413, 427, 438, 440, 446, 447, 451, 490, 496, 504, 505, 505, 517]}, "dispersion_cm-1": {"(ζ, 0, 0)": {"ζ = 0": [0, 0, 0, 62, 64, 70, 90, 92, 92, 113, 116, 145, 152, 153, 172, 183, 190, 226, 232, 232, 238, 242, 246, 258, 267, 278, 281, 288, 292, 327, 333, 339, 346, 359, 379, 384, 398, 399, 404, 445, 448, 468, 471, 504, 505, 506, 535, 563], "ζ = 1/2*": [47, 51, 52, 60, 105, 106, 116, 129, 134, 151, 160, 162, 186, 199, 200, 207, 216, 241, 248, 253, 254, 256, 264, 281, 283, 284, 290, 300, 311, 329, 335, 354, 357, 367, 391, 406, 411, 417, 437, 441, 446, 451, 460, 463, 488, 493, 495, 501], "ζ = 1": [56, 60, 60, 62, 69, 81, 91, 92, 121, 125, 146, 153, 153, 165, 173, 189, 189, 194, 195, 200, 204, 238, 243, 244, 251, 281, 288, 300, 303, 313, 326, 331, 335, 350, 393, 413, 427, 438, 440, 446, 447, 451, 490, 496, 504, 505, 505, 517]}, "(0, ζ, 0)": {"ζ = 0": [0, 0, 0, 62, 64, 70, 90, 92, 102, 109, 116, 145, 152, 153, 172, 186, 186, 226, 232, 232, 238, 242, 246, 258, 267, 280, 281, 286, 288, 292, 339, 346, 359, 363, 379, 384, 398, 399, 445, 448, 448, 468, 471, 504, 505, 506, 531, 536], "ζ = 1/2*": [37, 39, 52, 62, 68, 84, 102, 103, 106, 110, 114, 145, 153, 153, 166, 177, 187, 206, 210, 229, 243, 244, 245, 254, 262, 272, 278, 289, 297, 314, 327, 335, 344, 346, 393, 398, 415, 421, 443, 447, 447, 468, 477, 504, 505, 507, 509, 527], "ζ = 1": [56, 60, 60, 62, 69, 81, 91, 92, 121, 125, 146, 153, 153, 165, 173, 189, 189, 194, 195, 200, 204, 238, 243, 244, 251, 281, 288, 300, 303, 313, 326, 331, 335, 350, 393, 413, 427, 438, 440, 446, 447, 451, 490, 496, 504, 505, 505, 517]}, "(0, 0, ζ)": {"ζ = 0": [0, 0, 0, 62, 64, 74, 90, 92, 92, 109, 132, 145, 152, 153, 172, 183, 186, 226, 232, 232, 238, 242, 246, 258, 267, 278, 286, 287, 288, 292, 327, 339, 346, 379, 384, 397, 398, 401, 404, 445, 448, 448, 471, 504, 505, 506, 535, 579], "ζ = 1/4*": [19, 23, 45, 55, 58, 80, 87, 88, 95, 102, 131, 147, 151, 160, 171, 174, 185, 216, 228, 239, 244, 246, 258, 259, 267, 272, 283, 286, 288, 288, 325, 333, 351, 373, 381, 388, 399, 404, 427, 448, 448, 449, 468, 489, 504, 505, 548, 575], "ζ = 1/2": [38, 38, 44, 44, 78, 78, 89, 89, 91, 91, 134, 134, 162, 162, 170, 170, 195, 195, 234, 234, 256, 256, 261, 261, 271, 271, 274, 274, 288, 288, 326, 326, 361, 361, 384, 384, 402, 402, 448, 448, 456, 456, 462, 462, 504, 504, 564, 564]}}, "density_of_states": {"bin_width_cm-1": 40, "percent_of_modes": [0, 9, 9, 6, 8, 10, 11, 9, 7, 6, 9, 8, 6, 2, 0]}, "mean_frequency_cm-1": 278, "mean_frequency_by_element_cm-1": {"Ag": 87, "Mg": 341, "F": 290}, "debye_temperature_of_the_mean_frequency_K": 532, "widest_gap_cm-1": 0, "zero_point_energy_meV_per_atom": 51.6, "vibrational_free_energy_meV_per_atom": {"50 K": 51, "100 K": 49, "200 K": 37, "298 K": 16, "600 K": -87, "1000 K": -281}, "vibrational_entropy_J_per_K_mol_atoms": {"50 K": 2.3, "100 K": 6.9, "200 K": 16.4, "298 K": 24.2, "600 K": 40.1, "1000 K": 52.5}, "isochoric_heat_capacity_J_per_K_mol_atoms": {"50 K": 4.1, "100 K": 9.8, "200 K": 17.7, "298 K": 21.0, "600 K": 23.8, "1000 K": 24.5}, "isochoric_specific_heat_at_298_K_J_per_g_K": 0.669, "mean_on_site_force_constant_N_per_m": {"Ag": 68, "Mg": 189, "F": 112}, "rms_displacement_along_one_axis_at_298_K_Å": {"Ag": 0.128, "Mg": 0.088, "F": 0.111}, "rms_displacement_along_one_axis_at_0_K_Å": {"Ag": 0.048, "Mg": 0.051, "F": 0.063}, "rms_displacement_by_axis_at_298_K_Å": {"Ag": {"a": 0.095, "b": 0.146, "c": 0.137}, "Mg": {"a": 0.082, "b": 0.093, "c": 0.088}, "F": {"a": 0.116, "b": 0.109, "c": 0.106}}}, "structure": {"cell": {"a": 3.897, "b": 10.141, "c": 10.009}, "sites": [["Ag", "4c", 0, 0.0675, 0.25], ["Mg", "8f", 0, 0.357, 0.0604], ["F", "4c", 0, 0.308, 0.25], ["F", "8f", 0, 0.1759, 0.5348], ["F", "8f", 0, 0.4547, 0.6134]], "relaxed_in": "r²SCAN", "starting_structure": "a calculated one from the Alexandria database"}, "ground_state": {"method": "r²SCAN", "program": "dft", "energy_above_hull_meV_per_atom": 51, "magnetic_order": "none"}, "notes_on_the_results": {"notes": ["The zone's boundary is listed only where a wave doubles the cell. The softest mode there has 49% of its kinetic energy on Ag, 34% on F and 17% on Mg, and moves the atoms mostly along b.", "The spectrum has no gap wider than 6 cm⁻¹."]}, "run_times": {"this_property": ["r²SCAN single point, 17 runs (16 atoms, 96 k-points): 14 to 24 s each on 4 vCPUs (AMD EPYC), summing to 6.0 min.", "r²SCAN single point, 49 runs (32 atoms, 48 k-points): 13 to 25 s each on 16 vCPUs, summing to 13 min.", "r²SCAN DFPT permittivity and Born charges with their ground state (16 atoms, 80 k-points, further k-points of its own for the field's response): 21 s on 16 vCPUs (AMD EPYC).", "phonopy, phonon spectrum and thermal properties from given force constants (16 atoms): 4 s on 4 vCPUs (AMD EPYC).", "phonopy, phonon density of states from given force constants (16 atoms): 3 s on 4 vCPUs (AMD EPYC).", "phonopy, phonon dispersion from given force constants (16 atoms): 2 s on 4 vCPUs (AMD EPYC).", "Together these used 4.0 vCPU-hours."]}}